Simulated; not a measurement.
{"formula": "VCrNiPt", "space_group": "Pmmm", "property": "magnetic ground state among collinear orders", "method": {"name": "r²SCAN", "program": "dft", "known_error": "On metals of V to Ni other than oxides and halides in our tests, it told rightly whether a magnet has a net moment or is an antiferromagnet in 82 of 96, made strong magnets' net moments 14% too large on average, and gave moments to 13 of 22 that have no magnetic order. Its competing phases and elements may have used any of our builds. Put on one zero, their energies agreed within 0.13 meV per atom in nine of ten, but about one magnetic run in fifty ended in another state."}, "notes": ["The moments are spins alone, and a site's is that within a sphere whose radius is about 0.4 of its atom's shortest bond.", "The values with spin–orbit coupling rest on a further run, with no atom moved and the spins started along c. All the others leave it out.", "The polarisation is averaged over about 0.1 eV.", "Moments that are too large can reverse the polarisation's sign, as they do in iron.", "r²SCAN puts the magnetic metals Cr, Fe and Co too low in energy beside many of their compounds, so one that has been made can seem unstable, most of all where that element is among its competing phases.", "In our tests r²SCAN made most magnetic metals' net moments too large, a few by over half. A weak moment can be several times too large, and even a large one may not be real."], "caution": "Some of these results are doubtful; see the notes after them.", "values": {"magnetic_order": "ferrimagnetic", "kind_of_order_is_decided_in_this_method": true, "net_moment_μB_per_formula_unit": 1.48, "magnetisation_T": 0.33, "site_moments_μB": {"V": -1.36, "Cr": 2.65, "Ni": 0.15, "Pt": 0.06}, "spin_polarisation_at_fermi_level_percent": 3, "with_spin_orbit": {"sizes_of_spin_moments_μB": {"V": 1.35, "Cr": 2.63}, "net_spin_moment_μB_per_formula_unit": 1.46}, "without_it_on_the_same_k_points": {"sizes_of_spin_moments_μB": {"V": 1.37, "Cr": 2.65}, "net_spin_moment_μB_per_formula_unit": 1.48}, "list_of_orders": [{"order": "the ground state's order (spins opposed in all of the Cr–V pairs at 2.62 Å, none of the V–V pairs at 3.69 Å and none at 3.80 Å)", "energy_meV_per_magnetic_atom": 0}, {"order": "spins opposed in all of the Cr–V pairs at 2.62 Å, none of the V–V pairs at 3.69 Å and all at 3.80 Å (1.0 μB on V)", "energy_meV_per_magnetic_atom": 111}, {"order": "spins opposed in half of the Cr–V pairs at 2.62 Å, all of the V–V pairs at 3.69 Å and all at 3.80 Å (0.7 μB on V)", "energy_meV_per_magnetic_atom": 149}]}, "structure": {"cell": {"a": 3.687, "b": 3.721, "c": 3.801}, "sites": [["V", "1a", 0, 0, 0], ["Cr", "1f", 0.5, 0.5, 0], ["Ni", "1g", 0, 0.5, 0.5], ["Pt", "1d", 0.5, 0, 0.5]], "relaxed_in": "r²SCAN", "starting_structure": "a calculated one from the Alexandria database"}, "ground_state": {"method": "r²SCAN", "program": "dft", "energy_above_hull_meV_per_atom": 52}, "notes_on_the_results": {"notes": ["By their coarse meshes of k-points, the list's energies can be several meV off.", "Spins are opposed in all of the Cr–V pairs at 2.62 Å and in none of the Cr–Cr pairs at 3.69 Å.", "This is the lowest state found from 11 collinear starts. The list's distances and energies, per V or Cr atom, are from rougher runs with fewer k-points, on the structure relaxed from parallel spins. Some spins of a parallel start turned over by themselves, so there is no relaxed parallel state to compare with. The list leaves out further states, from +154 up."]}}